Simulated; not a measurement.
{"formula": "CoF2", "space_group": "P4_2/mnm", "property": "quasiparticle band gap", "method": {"name": "G₀W₀ from r²SCAN, without phonons or spin–orbit coupling, but for the values that name the coupling", "program": "VASP 6.6.1", "known_error": "In our tests on 16 magnetic insulators of 3d metals, G₀W₀ from r²SCAN missed the measured gap, mostly an optical one, by 0.35 eV on average and by 1.1 at worst, and was usually too narrow."}, "notes": ["The d orbitals of Co are filled as in the ground state, but neither r²SCAN nor G₀W₀ has a U.", "Excitations within a partly filled d shell can absorb light far below this gap.", "VASP gives the quasiparticle levels, in the ground state's magnetic order, and our own scripts extrapolate them in k-points and basis and interpolate them between k-points.", "Coordinates of k are in the reciprocal axes of the conventional cell.", "The remaining notes are on the crystal's structure and ground state.", "r²SCAN+U can choose the wrong magnetic order, or give one to a crystal that really has none."], "values": {"band_gap_eV": 5.45, "gap_type": "indirect, but nearly direct", "valence_top_at": "near k = (0.29, 0.29, 0)", "conduction_bottom_at": "R", "least_direct_gap_eV": 5.53, "least_direct_gap_at": "R", "numerical_error_eV": 0.17, "band_gap_with_spin_orbit_eV": 5.44, "band_gap_in_r²SCAN_eV": 1.73, "quasiparticle_weight_at_valence_top": 0.74, "quasiparticle_weight_at_conduction_bottom": 0.72}, "structure": {"cell": {"a": 4.69, "c": 3.189}, "sites": [["Co", "2a", 0, 0, 0], ["F", "4f", 0.3043, 0.3043, 0]], "relaxed_in": "r²SCAN+U (U = 2.3 eV on Co)", "starting_structure": "a measured one from the Crystallography Open Database"}, "ground_state": {"method": "r²SCAN+U", "program": "our DFT code", "energy_above_hull_meV_per_atom": 0, "band_gap_eV": 3.83, "magnetic_order": "antiferromagnetic"}, "notes_on_the_results": {"notes": ["By their charge within the atoms' spheres, at the nearest k-points that were calculated, the states at the top are 85% Co d, and those at the bottom 87% Co d. In these runs r²SCAN's own gap is 1.73 eV, and these two states lie 1.77 eV apart in it. The electrons' permittivity ε∞, in the RPA on r²SCAN's orbitals, is 2.6 on the finest mesh. The quasiparticles' weights Z are 0.74 at the top and 0.72 at the bottom.", "Convergence: meshes of 8 and 16 k-points, with the screening and the empty bands cut off at 100 eV, put the two edge states 5.91 eV apart. Extrapolating the mesh changes that by −0.03 eV, and extrapolating the basis by −0.43 eV. These steps are numerical, and only their sum is G₀W₀'s gap. The basis's effect was found on a coarse mesh, with cutoffs of up to 400 eV, and carried to these states by a fit on their orbitals. The gap's numerical error is about ±0.17 eV, mostly from the basis.", "With spin–orbit coupling and the spins along c, the gap is 5.44 eV. The shifts are those of like states in self-consistent r²SCAN+U, at the edges' k-points and others near them in energy. That run has a U of 4 eV, starts from the collinear filling of the d orbitals, and tries no other."]}, "run_times": {"this_property": ["Our DFT code, r²SCAN+U single point with band energies (6 atoms, 512 k-points, bands at 3 k-points, spin-polarised): 10 s on 4 vCPUs (AMD EPYC)."]}}